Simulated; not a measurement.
{"formula": "Ag2TeS3", "space_group": "Cc", "property": "effective masses", "method": {"name": "r²SCAN without spin–orbit coupling or phonons, as the bare bands' conductivity masses, averaged over each edge's carriers at 300 K", "program": "The DFT code and BoltzTraP2 26.3.1", "known_error": "In our tests against HSE06 with spin–orbit coupling, r²SCAN's mean masses were 8% off for the electrons of 12 semiconductors and 13% off for the holes of nine, which were mostly too light."}, "notes": ["A carrier's mass is the harmonic mean over directions.", "The distance to the next band is the least at one k-point, among the states within 0.1 eV of the edge.", "Spin–orbit coupling on its heavy atoms can change the masses markedly.", "Coordinates of k are in the reciprocal axes of the conventional cell.", "The remaining notes are on the crystal's structure and ground state.", "r²SCAN puts Cu's and Ag's filled d levels too high, so such a compound's gap is typically 0.6 to 1.1 eV too narrow, and can close."], "caution": "Some of these results are doubtful; see the notes after them.", "values": {"electron_mass_mₑ": 0.65, "electron_masses_by_direction_mₑ": {"along b": 0.52, "at 14° from the normal to the bc plane": 0.56, "at 14° from c": 1.1}, "electron_density_of_states_mass_mₑ": 0.97, "effective_density_of_conduction_states_at_300_K_per_cm3": 2.4e+19, "conduction_bottom_at": "Γ", "distance_to_the_next_conduction_band_eV": 0.19, "hole_mass_mₑ": 1.9, "hole_masses_by_direction_mₑ": {"along b": 1.4, "along a": 1.4, "normal to the ab plane": 5.0}, "hole_density_of_states_mass_mₑ": 3.2, "effective_density_of_valence_states_at_300_K_per_cm3": 1.4e+20, "valence_top_at": "Γ", "distance_to_the_next_valence_band_eV": 0.0}, "structure": {"cell": {"a": 6.832, "b": 11.562, "c": 7.987, "beta": 115.79}, "sites": [["Ag", "4a", 0, 0.0499, 0], ["Ag", "4a", 0.004, 0.2808, 0.455], ["Te", "4a", 0.0149, 0.3954, 0.9857], ["S", "4a", 0.2308, 0.2287, 0.1007], ["S", "4a", 0.2598, 0.4601, 0.6801], ["S", "4a", 0.281, 0.128, 0.6375]], "relaxed_in": "r²SCAN", "starting_structure": "a measured one from the Crystallography Open Database"}, "ground_state": {"method": "r²SCAN", "program": "dft", "energy_above_hull_meV_per_atom": 0, "magnetic_order": "none"}, "notes_on_the_results": {"notes": ["With spin–orbit coupling the valence top is at a point near k = (0.06, 0, −0.24), so the holes' masses may differ from these."]}, "run_times": {"this_property": ["r²SCAN single point with band energies, 6 runs (12 atoms, 36 k-points): from 9 s (bands at 63 k-points) to 29 s (bands at 320 k-points) on 16 vCPUs (AMD EPYC), summing to 2.2 min.", "r²SCAN single point with band energies (12 atoms, 36 k-points, bands at 1 k-point): 14 s on 4 vCPUs (AMD EPYC).", "BoltzTraP2, band interpolation and Boltzmann transport (12 atoms, 6 bands, 696 irreducible k-points): 24 s on 4 vCPUs (AMD EPYC).", "Together these used 39 vCPU-minutes."]}}